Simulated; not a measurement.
{"formula": "BaCaB12", "space_group": "Fm-3m", "property": "orbital make-up of the electronic states", "method": {"name": "r²SCAN, with Löwdin's projections of the states", "program": "our DFT code", "known_error": "In our tests on 61 crystals, our DFT code and VASP agreed within 0.05 eV on a centre and 1 point on a share nine times in ten, but another choice of orbitals often changes a share by 10 to 60% of itself, and typically moves a centre by 0.1 eV, or by 0.3 for an early metal's d and 0.7 for a metal's p."}, "notes": ["Our DFT code projects the states on free atoms' orbitals, made orthogonal by Löwdin's method, and our own script averages over energy, so counts and shares are approximate.", "A shell's centre is the mean energy of the middle 80% of its filled states, over all its element's atoms, and its marks are the means around their 10% and 90% points. Its count includes its share of the bonds, so a formally empty shell has one too.", "Energies are from the Fermi level, and states are counted down to −17 eV. A shell may have gaps between its marks, so its centre is a mean and needn't be a level. Weight in a distant band can pull a mark far out, and the centre too.", "Densities of states are of both spins, and are converged to about 5%, except beside narrow peaks and in dips. Those at the Fermi level are averaged over about 0.1 eV, so beside a steep edge they take in its tail.", "The rest of the states lies in shells that aren't named, such as most elements' outer s, or in no orbital, as between the atoms. Most metals' empty p shells aren't projected on, so their neighbours' counts and shares take in part of that weight.", "The empty d shells of Ba and Ca are projected on for the shares, and not for the counts.", "The d shells of Ba and Ca are wide enough to take in part of the neighbours' states, so their weight at the Fermi level can be too high.", "These states are calculated without spin–orbit coupling, which would split Ba 5p."], "caution": "The crystal's structure or ground state is in some doubt; see the notes after the results.", "values": {"filled_shells": {"Ba 5p": {"electrons_per_atom": 5.9, "centre_eV": -12.27, "lower_mark_eV": -12.8, "upper_mark_eV": -7.9}, "B 2p": {"electrons_per_atom": 2.5, "centre_eV": -4.31, "lower_mark_eV": -10.9, "upper_mark_eV": -1.4}}, "states_at_the_fermi_level_per_eV_per_atom": 0.011, "mean_states_per_eV_per_atom_in_ranges_from_the_fermi_level": {"−1.5 to 0 eV": 0.18, "−0.3 to 0 eV": 0.029, "0 to 0.3 eV": 0.012, "0 to 1.5 eV": 0.039}, "shares_at_the_fermi_level_percent": {"B 2p": 76, "Ba 5d": 13, "Ca 3d": 10, "the rest": 1}, "states_at_the_fermi_level_per_eV_per_atom_of_its_element": {"Ba 5d": 0.021, "Ca 3d": 0.016, "B 2p": 0.01}}, "structure": {"cell": {"a": 8.412}, "sites": [["Ba", "4a", 0, 0, 0], ["Ca", "4b", 0.5, 0.5, 0.5], ["B", "48g", 0.1019, 0.25, 0.25]], "relaxed_in": "r²SCAN", "starting_structure": "a calculated one from the Alexandria database"}, "ground_state": {"method": "r²SCAN", "program": "our DFT code", "energy_above_hull_meV_per_atom": 9, "magnetic_order": "none"}, "notes_on_the_results": {"notes": ["Within 1.5 eV of the Fermi level the density of states, per eV and atom and averaged over about 0.1 eV, is highest (0.52) at the lower end of that range. Within 1.5 eV of the Fermi level it is lowest (0.007) at +0.05 eV.", "The remaining notes are on the crystal's structure and ground state.", "The ground state's bands, in r²SCAN, touch or overlap only slightly, and that functional can close a real gap."]}, "run_times": {"this_property": ["Our DFT code, r²SCAN single point with density of states, 2 runs (14 atoms, 8×8×8 k-mesh, 14×14×14 k-mesh for the density of states): 8 to 9 s each on 16 vCPUs (AMD EPYC).", "Of these, the runs added for the analysis of the shells (methods run: r²SCAN) used 2.4 vCPU-minutes.", "Of these, the runs added for the analysis of the Fermi level (methods run: r²SCAN) used 2.1 vCPU-minutes.", "A calculation may also rest on runs that weren't added for it."]}}